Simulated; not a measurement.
{"property": "how strain changes a point defect's energies", "host": "fcc Ir", "formula": "Ir", "defect": "Au on a site of Ir", "symbol": "Au_Ir", "method": "Plane-wave PAW DFT, in a supercell of 108 sites with 6×6×6 k-points, Methfessel–Paxton smearing of 0.2 eV and the defect's own symmetry, at 0 K and without vibrations, dispersion or spin–orbit coupling. It started on that site and was rattled and relaxed, and no other site was searched. PBEsol relaxed the atoms to 0.005 eV/Å without strain, and to 0.01 at each strain of the series. r²SCAN and RPBE each moved the atoms again, without strain. Each method has its own lattice and elastic constants, and its cutoff's middle is 390 eV in PBEsol, 570 eV in r²SCAN and 390 eV in RPBE. Each relaxed cell was searched for lower electronic states of that symmetry. A strained one starts from the unstrained structure and magnetic order, so another form may come lower under strain. Dipoles come from the stress less the perfect supercell's, averaged over the defect's own symmetry.", "known_error": "On about 4×4×4 k-points the main method (PBEsol, or RPBE in Fe, Co and Ni) missed 63 measured volumes of solutes and vacancies in elemental metals by just over 25% of their mean size on average, with every clear sign right, which narrowly fails a mark that was set beforehand. It was worst in iron and for both vacancies that were checked, whose contractions came out about twice the measured ones. No compound was checked. The series' departures from straight lines depend on the k-mesh, and are unsure.", "definitions": "Strain and stress are positive in tension. The conventional cell's a lies along x and its b in the plane of x and y, and tensors are listed as xx, yy, zz, yz, xz and xy. The elastic dipole is minus the formation energy's slope in the strain, with the atoms' chemical potentials fixed. The relaxation volume is that energy's slope in the pressure, where 1 Å³ is 6.24 meV/GPa. It's the crystal's change of volume at a fixed number of sites. An atom's listed neighbours are only its nearest, and may leave out bonds that are over about a tenth longer. Under biaxial strain the crystal is a film on the named plane with a free face, and under uniaxial stress a bar along the named direction with free sides, both by linear elasticity.", "notes": [], "host_crystal": {"space_group": "Fm-3m", "a_b_c_Å": {"PBEsol": [3.83, 3.83, 3.83], "r²SCAN": [3.845, 3.845, 3.845], "RPBE": [3.886, 3.886, 3.886]}, "volume_per_atom_Å3": {"PBEsol": 14.05, "r²SCAN": 14.21, "RPBE": 14.67}, "bulk_modulus_GPa": {"PBEsol": 387, "r²SCAN": 378, "RPBE": 332}, "elastic_constants_in_PBEsol_GPa": {"C11": 649, "C12": 257, "C44": 286}}, "structure_in_PBEsol": {"point_group_within_0.04_Å": "m-3m", "in_words": "One Au has 12 Ir at 2.75 Å, and lies on a site of Ir, which in the perfect crystal has 12 neighbours at a mean 2.71 Å.", "nearest_atoms_Å": ["Au 0.00 0.00 0.00", "Ir 1.94 1.94 0.00", "Ir 1.94 0.00 1.94", "Ir 1.94 0.00 -1.94", "Ir -1.94 1.94 0.00", "Ir -1.94 -1.94 0.00", "Ir 0.00 -1.94 -1.94", "Ir -1.94 0.00 1.94", "Ir 0.00 1.94 1.94", "Ir 0.00 -1.94 1.94", "Ir 1.94 -1.94 0.00", "Ir -1.94 0.00 -1.94", "Ir 0.00 1.94 -1.94"]}, "Bader_charges_and_volumes_in_PBEsol": "Au -0.13 e and 14.6 Å³", "elastic_dipole_eV": {"PBEsol": [6.5, 6.5, 6.5, 0.0, 0.0, 0.0], "r²SCAN": [6.9, 6.9, 6.9, 0.0, 0.0, 0.0], "RPBE": [6.7, 6.7, 6.7, 0.0, 0.0, 0.0]}, "relaxation_volume_Å3": {"PBEsol": 2.7, "r²SCAN": 2.9, "RPBE": 3.2}, "slopes_of_the_formation_energy": {"meV_per_%_of_biaxial_strain": {"(1 1 1)": {"PBEsol": -97, "r²SCAN": -102, "RPBE": -100}}, "meV_per_%_of_strain_under_uniaxial_stress": {"[1 0 0]": {"PBEsol": -28, "r²SCAN": -30, "RPBE": -30}}}, "agreement_of_the_methods": "Each of the defect's volumes and slopes has 3 methods. Of the 3 that aren't close to zero, they agree on every sign, and their range is a median 7% of the largest size.", "series_in_PBEsol": {"hydrostatic_pressure": {"volume_change_%": [-1.5, 0.0, 1.5], "pressure_GPa": [6.04, 0.0, -5.57], "defect": {"change_in_formation_energy_meV": [97, 0, -98], "mean_distance_from_Au_to_its_12_nearest_Ir_Å": [2.733, 2.749, 2.766]}}, "biaxial_strain_on_(1 1 1)": {"strain_%": [-2.0, -1.0, 0.0, 1.0, 2.0], "stress_GPa": [-19.63, -9.21, 0.0, 8.11, 15.22], "volume_change_per_unit_strain": 1.49, "defect": {"change_in_formation_energy_meV": [170, 91, 0, -103, -217], "mean_distance_from_Au_to_its_12_nearest_Ir_Å": [2.718, 2.734, 2.749, 2.766, 2.783]}}, "uniaxial_stress_along_[1 0 0]": {"strain_%": [-1.0, 0.0, 1.0], "stress_GPa": [-5.1, 0.0, 4.96], "volume_change_per_unit_strain": 0.43, "defect": {"change_in_formation_energy_meV": [25, 0, -31], "mean_distance_from_Au_to_its_12_nearest_Ir_Å": [2.745, 2.749, 2.754]}}}, "run_times": ["PBEsol relaxation, in the DFT code (108 atoms): 28 s on 32 vCPUs (AMD EPYC).", "PBEsol relaxation and search for lower states of the perfect supercell, in the DFT code (108 atoms): 84 s on 32 vCPUs (AMD EPYC).", "PBEsol relaxation and search for lower states, in the DFT code (108 atoms): 349 s on 32 vCPUs (Intel Xeon).", "PBEsol relaxations and searches for lower states under strain of the perfect supercell, in the DFT code, 3 runs (108 atoms): 140 to 717 s each on 32 vCPUs (AMD EPYC).", "PBEsol relaxations and searches for lower states under strain, in the DFT code, 3 runs (108 atoms): 518 to 1,059 s each on 32 vCPUs (AMD EPYC, Intel Xeon).", "r²SCAN relaxation and search for lower states of the perfect supercell, in the DFT code (108 atoms): 157 s on 32 vCPUs (AMD EPYC).", "r²SCAN relaxation and search for lower states, in the DFT code (108 atoms): 518 s on 32 vCPUs (AMD EPYC).", "RPBE relaxation and search for lower states of the perfect supercell, in the DFT code (108 atoms): 80 s on 32 vCPUs (AMD EPYC).", "RPBE relaxation and search for lower states, in the DFT code (108 atoms): 235 s on 32 vCPUs (AMD EPYC)."]}